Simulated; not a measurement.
{"material": "a (001) superlattice of anatase TiO₂ and GeO₂, with 1 and 1 planes of cations in turn, stress-free", "wanted": "its energy against competing phases", "series": ["a (001) superlattice of anatase TiO₂ and another oxide, with 1 and 1 planes of cations in turn, stress-free: that oxide changes", "a (hkl) superlattice of anatase TiO₂ and GeO₂, with 1 and 1 planes of cations in turn, stress-free: the layers' plane changes", "a (001) superlattice of anatase TiO₂ and GeO₂, stress-free: the number of planes of each changes"], "method": "Plane-wave PAW DFT in VASP 6.6.1 (a patched build, r10), at 0 K and without spin, in a neutral periodic cell, Ti₂Ge₂O₈. It has a cutoff of 600 eV, mostly the GW potentials, a correction for Pulay stress, and 16 k-points, moved a quarter of a step off Γ. The learned potential PET-MAD searched for distortions from 34 shaken starts, and PBEsol relaxed its lowest minimum. Each functional relaxed the atoms and the lattice itself, and went on downhill wherever a vibration at Γ was unstable, alone or with a strain, whose stiffness was taken from the learned potential. So only distortions with this cell's period were tried. Each other phase has its own search and relaxations, in a cell and on a k-mesh of its own. HSE06's energies are for the r²SCAN+rVV10 structures, as PBEsol's on a fine k-mesh plus the hybrid's change from it on a coarse one.", "definitions": "A formula unit is that of the undoped host, TiO₂, with its share of any added or missing atoms. Energies have no zero-point or thermal part, and no surfaces. A cell's framework is the bonds of the cations on Ti's sites, up to 1.3 times each one's mean length. The cell counts as its phase while it keeps most of the ideal framework's bonds, gains few others, and keeps roughly its shape, so it may be tilted, distorted, or rebuilt around a dopant. Coordinations are Hoppe's effective ones. Other compounds of these elements, which weren't tried, may lie lower.", "known_errors": ["Against measurements, where the first method is judged by marks that were set beforehand.", "The enthalpy from undoped rutile to anatase, brookite and α-PbO₂-type TiO₂, in r²SCAN+rVV10, PBEsol, the LDA and HSE06: 3 changes are off by 169%, 287%, 240% and 305% of their mean size (mark 50%); the sign is right in 0, 0, 0 and 0 of 3 (mark 100%). That misses.", "No superlattice has a check against measurements.", "No energy of splitting has a check against measurements.", "In four cases, finer k-meshes moved these energies by up to 1.5 meV per formula unit (6% of that difference), and HSE06's by up to 4 meV (1% of that one).", "The learned potential slightly favours polar forms. Of the first 135 cells that were searched again from another seed, two ended lower, by 1 and 4 meV per formula unit. "], "a_formula_unit_could_split_into": {"anatase TiO₂": 0.5, "rutile GeO₂": 0.5}, "its energy over the compounds into which it could split, in meV per formula unit": {"r²SCAN+rVV10": 195.5, "PBEsol": 141.1, "LDA": 170.1, "HSE06": 154.4, "methods_agree_on_the_sign": "yes"}, "each_phase_in_r²SCAN+rVV10": {"anatase": {"space_group": "I-4m2", "a_b_c_A": [3.699, 3.699, 9.587], "volume_per_formula_unit_A3": 32.79, "mean_bond_A_and_coordination": {"Ge": [1.889, 6.0], "Ti": [1.942, 5.9]}, "framework's_bonds": {"ideal": 24, "lost": 0, "new": 0}, "largest_shift_from_an_ideal_site_A": 0.11, "HSE06_gap_eV": 4.06}, "anatase TiO₂": {"space_group": "I4_1/amd", "a_b_c_A": [3.775, 3.775, 9.528], "volume_per_formula_unit_A3": 33.94, "mean_bond_A_and_coordination": {"Ti": [1.945, 6.0]}, "framework's_bonds": {"ideal": 48, "lost": 0, "new": 0}, "largest_shift_from_an_ideal_site_A": 0.0, "HSE06_gap_eV": 3.69}, "rutile GeO₂": {"space_group": "P4_2/mnm", "a_b_c_A": [4.404, 4.404, 2.875], "volume_per_formula_unit_A3": 27.87, "mean_bond_A_and_coordination": {"Ge": [1.887, 6.0]}, "framework's_bonds": {"ideal": 48, "lost": 0, "new": 0}, "largest_shift_from_an_ideal_site_A": 0.0, "HSE06_gap_eV": 3.77}}, "run_times": ["a search with the learned potential PET-MAD, 3 runs (12 to 24 atoms): 31 to 60 s each on 16 vCPUs (AMD EPYC, Intel Xeon).", "PBEsol relaxation in VASP, 6 runs (12 to 24 atoms): 53 to 215 s each on 16 vCPUs (AMD EPYC, Intel Xeon).", "PBEsol forces on displaced atoms in VASP, 3 runs (12 to 24 atoms): 275 to 584 s each on 16 vCPUs (AMD EPYC, Intel Xeon).", "r²SCAN+rVV10 relaxation in VASP, 5 runs (12 to 24 atoms): 416 to 1,412 s each on 16 vCPUs (AMD EPYC, Intel Xeon).", "PBEsol permittivity and Born charges by perturbation theory in VASP, 4 runs (12 to 24 atoms): 227 to 937 s each on 16 vCPUs (AMD EPYC).", "r²SCAN+rVV10 forces on displaced atoms in VASP, 5 runs (12 to 24 atoms): 253 to 924 s each on 16 vCPUs (AMD EPYC).", "r²SCAN+rVV10 forces on a crystal that slides across the grid in VASP, 3 runs (12 to 24 atoms): 154 to 273 s each on 16 vCPUs (AMD EPYC, Intel Xeon).", "r²SCAN+rVV10 relaxation under constant forces in VASP (12 atoms): 252 s on 16 vCPUs (AMD EPYC).", "r²SCAN+rVV10 levels on a fine mesh in VASP (12 atoms): 128 s on 16 vCPUs (AMD EPYC).", "PBEsol relaxation under constant forces in VASP (12 atoms): 60 s on 16 vCPUs (AMD EPYC).", "PBEsol levels on a fine mesh in VASP, 4 runs (12 to 24 atoms): 48 to 258 s each on 16 vCPUs (AMD EPYC, Intel Xeon).", "LDA relaxation in VASP, 3 runs (12 to 24 atoms): 103 to 311 s each on 16 vCPUs (AMD EPYC, Intel Xeon).", "LDA forces on displaced atoms in VASP, 4 runs (12 to 24 atoms): 50 to 407 s each on 16 vCPUs (AMD EPYC, Intel Xeon).", "LDA permittivity and Born charges by perturbation theory in VASP (12 atoms): 189 s on 16 vCPUs (AMD EPYC).", "LDA relaxation under constant forces in VASP (12 atoms): 40 s on 16 vCPUs (Intel Xeon).", "LDA levels on a fine mesh in VASP (12 atoms): 36 s on 16 vCPUs (Intel Xeon).", "HSE06 single point in VASP, 3 runs (12 to 24 atoms): 470 to 557 s each on 32 vCPUs (AMD EPYC, Intel Xeon).", "dielectric-dependent hybrid single point in VASP (12 atoms): 396 s on 32 vCPUs (AMD EPYC)."]}